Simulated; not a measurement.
{"formula": "SrWF6", "space_group": "P-1", "property": "a calculation that gave no result", "of": {"calculation": "magnetocrystalline anisotropy", "settings": {"functional": "r2SCAN", "self-consistent": false}}, "method": {"name": "magnetocrystalline anisotropy, for the crystal as relaxed in r²SCAN+U (U = 3 eV on W)", "program": "dft"}, "notes": ["The remaining notes are on the crystal's structure and ground state.", "The gap in r²SCAN+U may be too narrow, but a U on Mo or W can also open a gap in a crystal that is really a metal.", "The magnetic orders were compared without spin–orbit coupling, which is strong on W, and can change which is lowest.", "r²SCAN+U can choose the wrong magnetic order, or give one to a crystal that really has none."], "caution": "The crystal's structure or ground state is in some doubt; see the notes after the results.", "structure": {"cell": {"a": 4.486, "b": 5.616, "c": 5.442, "alpha": 74.09, "beta": 81.01, "gamma": 71.07}, "sites": [["Sr", "1a", 0, 0, 0], ["W", "1h", 0.5, 0.5, 0.5], ["F", "2i", 0.2078, 0.7583, 0.671], ["F", "2i", 0.182, 0.5472, 0.2699], ["F", "2i", 0.4534, 0.1815, 0.7776]], "relaxed_in": "r²SCAN+U (U = 3 eV on W)", "starting_structure": "a calculated one from the Alexandria database"}, "ground_state": {"method": "r²SCAN+U", "program": "dft", "energy_above_hull_meV_per_atom": 0, "magnetic_order": "antiferromagnetic"}, "notes_on_the_results": {"notes": ["The anisotropy is not settled, since second variation couldn't be solved, and self-consistent runs alone aren't made for an order of so low a symmetry. The finest k-mesh has 75 points, with a smearing of 0.05 eV.", "The remaining notes are on the crystal's structure and ground state.", "The crystal's relaxation moved far from the starting structure."]}, "run_times": {"this_calculation": ["r²SCAN single point with force-theorem magnetic anisotropy, stopped by an error (16 atoms, 40 k-points, spin-polarised): 30 s on 16 vCPUs (AMD EPYC).", "r²SCAN single point, 2 runs (16 atoms, spin-polarised): 14 s (40 k-points) and 23 s (75 k-points) on 16 vCPUs (AMD EPYC).", "pymatgen, Ewald sums of magnetic dipoles: 1 s on 4 vCPUs (AMD EPYC).", "Together these used 18 vCPU-minutes."]}}